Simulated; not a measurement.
{"formula": "Ca2(BO3)Cl", "space_group": "P2_1/c", "property": "refractive index and optical absorption", "method": {"name": "r²SCAN by independent particles, moved to HSE06's gap, without excitons, local fields, phonons or spin–orbit coupling", "program": "dft", "known_error": "In our tests on 54 crystals with direct gaps over 1.2 eV, it missed the refractive index measured below the gap by 3% on average, while Abbe numbers were about a quarter too high, and absorption near the edge was often only half the measured."}, "notes": ["The onsets share the error of HSE06's gap. In our tests on 19 crystals other than halides to which it gave over 6 eV, HSE06 missed the measured gap, mostly an edge of absorption, by 0.65 eV on average, and was usually too narrow.", "The remaining notes are on the crystal's structure and ground state.", "The gap in r²SCAN is typically 20 to 30% too narrow, by our tests."], "structure": {"cell": {"a": 3.937, "b": 8.69, "c": 12.383, "beta": 100.43}, "sites": [["Ca", "4e", 0.1703, 0.1205, 0.1169], ["Ca", "4e", 0.2049, 0.6179, 0.1389], ["B", "4e", 0.2095, 0.1337, 0.8442], ["O", "4e", 0.0166, 0.1403, 0.9273], ["O", "4e", 0.2761, 0.2299, 0.2954], ["O", "4e", 0.3013, 0.5098, 0.3117], ["Cl", "4e", 0.3033, 0.6267, 0.9119]], "relaxed_in": "r²SCAN", "starting_structure": "a measured one from the Crystallography Open Database"}, "values": {"refractive_index_at_long_wavelengths": 1.69, "electronic_permittivity": 2.87, "refractive_index_at_589_nm": 1.71, "refractive_index_at_589_nm_by_polarisation": {"at 45° from c": 1.68, "along b": 1.73, "at 34° from a": 1.73}, "birefringence_at_long_wavelengths": 0.042, "birefringence_at_589_nm": 0.044, "abbe_number": 57, "onset_of_direct_absorption_at_1_per_μm_eV": 7.07, "onset_above_band_gap_eV": 0.73, "onset_of_direct_absorption_at_10_per_μm_eV": 7.8, "direct_absorption_at_589_nm_per_μm": 0, "efficiency_of_an_ideal_solar_cell_0.5_μm_thick_by_direct_absorption_percent": 0.0}, "ground_state": {"method": "r²SCAN", "program": "dft", "energy_above_hull_meV_per_atom": 0, "magnetic_order": "none"}, "notes_on_the_results": {"notes": ["Every transition is moved up by 1.00 eV, which makes the least direct gap 6.47 eV, as in HSE06. The band gap in HSE06 is 6.33 eV, and without phonons nothing is absorbed between the two.", "The transition across r²SCAN's least direct gap, at Γ, is forbidden or nearly so: its Kane energy 2|p|²/m is under 0.01 eV. The first transition at that point whose mean Kane energy is 1 eV or more lies 0.67 eV higher.", "Direct absorption that is under 1 per μm, but can still matter in a thick piece, begins at the least direct gap of 6.47 eV.", "Some polarisation reaches 1 per μm at 7.02 eV, and at 7.22 eV all of them do, a spread of 0.20 eV. The first polarisation lies at 19° from c and the last at 38° from a, 81° apart.", "Up to 13 eV, the mean ε₂, smoothed, has a peak of 4.9 at 10.1 eV."]}, "run_times": {"this_property": ["HSE06 single point with band energies (28 atoms, 20 k-points, bands at 6 k-points): 36 s on 16 vCPUs (AMD EPYC).", "r²SCAN single point with independent-particle optics, 2 runs (28 atoms, 48 k-points): 20 s (1 k-point for the optics, 95 empty bands) and 5.3 min (128 empty bands) on 16 vCPUs (AMD EPYC).", "Together these used 1.7 vCPU-hours."]}}